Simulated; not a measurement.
{"formula": "ZrP2S6", "space_group": "R3", "property": "electric field gradients and quadrupole couplings", "method": {"name": "r²SCAN+rVV10", "program": "dft", "known_error": "In our tests on 74 crystals, 83 quadrupole couplings of various elements lay typically 10% from the measured ones, and within 25% four times in five, though small ones can be far off."}, "notes": ["The gradients are for atoms at rest. Vzz is the tensor's principal value of largest size. A coupling is the size of eQVzz/h, for the isotope's tabulated quadrupole moment Q (Stone, IAEA, INDC(NDS)-0833, 2021). A site's number counts its element's sites in the structure's order.", "The remaining notes are on the crystal's structure and ground state.", "The gap in r²SCAN+rVV10 is typically 20 to 30% too narrow, by our tests."], "caution": "The crystal's structure or ground state is in some doubt; see the notes after the results.", "values": {"sites": {"Zr": {"Vzz_1e21_V_per_m2": -4.72, "asymmetry": 0.0, "isotope": "91Zr", "quadrupole_coupling_size_MHz": 20.1, "highest_NQR_line_MHz": 6.03}, "P1": {"Vzz_1e21_V_per_m2": -0.33, "asymmetry": 0.0}, "P2": {"Vzz_1e21_V_per_m2": -0.32, "asymmetry": 0.0}, "S1": {"Vzz_1e21_V_per_m2": 17.3, "asymmetry": 0.2, "Vzz_axis": "towards a neighbouring P", "isotope": "33S", "quadrupole_coupling_size_MHz": 29.0, "highest_NQR_line_MHz": 14.6}, "S2": {"Vzz_1e21_V_per_m2": 17.3, "asymmetry": 0.2, "Vzz_axis": "towards a neighbouring P", "isotope": "33S", "quadrupole_coupling_size_MHz": 29.0, "highest_NQR_line_MHz": 14.6}}}, "structure": {"cell": {"a": 6.161, "c": 19.388}, "sites": [["Zr", "3a", 0, 0, 0], ["P", "3a", 0, 0, 0.2763], ["P", "3a", 0, 0, 0.3894], ["S", "9b", 0.0316, 0.3372, 0.0848], ["S", "9b", 0.0341, 0.699, 0.9143]], "relaxed_in": "r²SCAN+rVV10", "starting_structure": "a calculated one from the Alexandria database"}, "ground_state": {"method": "r²SCAN+rVV10", "program": "dft", "energy_above_hull_meV_per_atom": 11, "magnetic_order": "none"}, "notes_on_the_results": {"notes": ["By Löwdin's projections, S1's p orbital along the axis of Vzz holds 1.17 electrons, and the two across it 1.67 each on average; S2's p orbital along the axis of Vzz holds 1.17 electrons, and the two across it 1.67 each on average. These counts move charge from anions to cations, so they compare only between sites with like neighbours, and to about 0.03 electron. In our tests such counts followed large changes of a gradient, but not always those of about 10%.", "The remaining notes are on the crystal's structure and ground state.", "The crystal lies 11 meV per atom above another structure of this formula, one from the Materials Project in space group P4_2/m."]}, "run_times": {"this_property": ["r²SCAN+rVV10 single point with electric field gradients (9 atoms, 200 k-points): 25 s on 4 vCPUs (AMD EPYC).", "r²SCAN+rVV10 single point (9 atoms, 200 k-points): 36 s on 4 vCPUs (AMD EPYC).", "Together these used 4.1 vCPU-minutes."]}}